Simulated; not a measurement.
{"material": "Fd-3m Bi₂Ir₂O₇(111) on Im-3m Cr(111)", "family": "joints between two conductors", "design": {"substrate": "Cr", "film": "Bi2Ir2O7", "fit": 1}, "method": "One abrupt interface between two stoichiometric slabs in vacuum, at 0 K, with the film strained to the substrate. Indices are on the axes of each space group's standard setting. Each crystal was relaxed beforehand in r²SCAN+rVV10 in VASP. The learned potential PET-MAD ranked its faces and endings, and with D3 chose the arrangement, and but for magnetic metals and some other magnets set the film's thinning and inner displacements and each slab's far face, which DFT holds as they are. r²SCAN+rVV10 in our DFT code (PAW, 480 eV, dipole correction) relaxed up to 6 Å on each side of the interface, and the same atoms of each slab alone, for up to three pairs of endings. The values are those of the pair with the highest work of separation less the cost of its two cuts, which is the potential's less what the bare slabs gain in DFT.", "check_against_measurements": {"summary": "The works were compared with published values for 30 pairs. The 6 pairs of solid elements, whose values rest on estimated surface energies, were 0.27 J/m² off (root mean square), but the 24 of a metal on a carbide, nitride or boride, mostly measured as liquid drops and then raised by 28% (the median by which the solid metals' calculated surface energies exceed their liquids' measured surface tensions), were 1.3 J/m² too high on average, and their differences hardly beat predicting none (1.15 against 1.26 J/m²). The work functions of 41 faces, nearly all of elements, were 0.31 eV off, and 0.11 eV too low on average. Works between other compounds, and the distance, are unchecked. About a fifth of the library was added after this comparison: most of its magnets, ordered alloys and semimetals, every crystal of over 24 atoms, and those with Pr, Nd or a noble gas.", "properties": {"work of separation": {"bar": "missed, with an error in a change of 1.18 J/m², against a bar of 0.45 and 1.44 for predicting no change", "least_change_taken_as_resolved": "1.45 J/m²"}, "contact potential": {"bar": "missed, with an error in a change of 0.41 eV, against a bar of 0.30 and 0.82 for predicting no change", "least_change_taken_as_resolved": "0.45 eV"}}}, "warnings": ["r²SCAN makes chromium's moments several times too large, and its real order is a spin-density wave, so these values needn't be real chromium's.", "Chromium's calculated lattice constant is 2.3% over the measured one, so the strains aren't real chromium's.", "Nothing tests how far the two crystals would react in time, or whether this interface could be grown. Other faces, endings or oxygen contents can give very different values."], "caution": "Some of these results are doubtful; see the notes after them.", "substrate": {"formula": "Cr", "space_group": "Im-3m", "lattice_lengths_A": [2.951, 2.951, 2.951], "face": "(111)", "cells_in_the_ending": 1, "outer_planes_before_relaxing": "Cr, Cr at 0.9 Å, Cr at 1.7 Å, Cr at 2.6 Å", "space_group_note": "The group is that without the spins. The cell was relaxed in a magnetic order of lower symmetry.", "bare_work_function_eV": 3.76}, "film": {"formula": "Bi2Ir2O7", "space_group": "Fd-3m", "lattice_lengths_A": [10.308, 10.308, 10.308], "face": "(111)", "cells_in_the_ending": 1, "outer_planes_before_relaxing": "O₄, Bi₃Ir at 1.0 Å, O₄ at 1.9 Å", "on_the_relaxed_bare_face": "each element's outermost atom lies at a depth of 0.0 Å for O, 0.8 Å for Bi and 0.9 Å for Ir", "note": "The lattice lengths are the unstrained crystal's, and the bare levels the strained film's.", "bare_work_function_eV": 5.79}, "fit": "1 cell of Bi₂Ir₂O₇(111) on 3 of Cr(111), with [1-10] along [1-21], in 45.2 Å² and 86 atoms; the film is strained by −0.8% and −0.8% in the plane and +0.8% along its normal", "values": {"work_of_separation_J_per_m2": 3.66, "shortest_distance_across_A": 1.87, "contact_potential_eV": 2.02}, "standard_errors": {}, "definitions": {"work_of_separation_J_per_m2": "The energy to part the interface into two relaxed slabs, with the film still strained.", "shortest_distance_across_A": "The shortest distance between an atom of the substrate and one of the film.", "contact_potential_eV": "The film's work function less the substrate's, on the bare faces that join."}, "search": ["the learned potential PET-MAD, with D3's dispersion, relaxed 32 placings of 2 pairs of endings, and has a work of separation of 4.90 J/m² for this one", "Cr ends, before relaxing and in one cell of its face, in Cr, Cr at 0.9 Å, Cr at 1.7 Å, Cr at 2.6 Å", "Bi₂Ir₂O₇ ends, before relaxing and in one cell of its face, in O₄, Bi₃Ir at 1.0 Å, O₄ at 1.9 Å", "the potential has no spin, and was given V in place of Cr", "in the search, magnetic Cr kept its bulk's structure throughout"], "other_endings": ["in the same DFT with Bi₂Ir₂O₇ ending in O₃, BiIr₃ at 0.5 Å, O₃ at 1.0 Å, O₄ at 2.5 Å, which ranks 0.47 J/m² behind: contact potential +0.12 eV and work of separation 3.19 J/m², with a bare work function of 3.88 eV for Bi₂Ir₂O₇ and O–Cr nearest across (its joined cell's furthest atom, of Cr, moved 0.53 Å)"], "bonding": "shortest distance across 1.87 Å (O–Cr, the film's atom first); contacts within 1.17 times their covalent radii and 0.7 Å of both atoms' shortest: O–Cr 26.5 per nm² at 1.87–2.03 Å, Ir–Cr 2.2 per nm² at 2.56 Å", "magnetism": ["bulk Cr is antiferromagnetic, with 2.7 µB on Cr, which came lowest from 3 collinear starts in VASP's r²SCAN before it was relaxed, by 293 meV for each magnetic atom; longer and non-collinear orders weren't tried, and the real crystal's may differ", "in our DFT code's spheres, which differ from VASP's, its magnetic atoms nearest the interface have 1.8 to 2.6 µB on Cr, against 3.0 to 3.2 µB on Cr at the bare face; inside the slab they have 2.5 µB on Cr", "Cr's cells are counted as magnetic ones, and its slab's moments needn't cancel", "with spins started as in the bulk, the joined cell has −0.6 µB, and its parts −1.8"], "moments_of_the_structures_atoms_bohr_magnetons": [-3.3, 3.02, -2.57, 2.6, -2.48, 2.5, -2.49, 2.47, -2.46, 2.48, -2.5, 2.26, -2.57, 2.08, -3.3, 3.01, -2.58, 2.6, -2.48, 2.5, -2.47, 2.47, -2.5, 2.38, -2.43, 2.03, -2.03, 2.33, -3.3, 3.02, -2.58, 2.6, -2.48, 2.5, -2.46, 2.44, -2.47, 2.4, -2.56, 2.37, -1.85, 2.51, 0.0, 0.0, -0.0, 0.0, -0.0, 0.0, -0.0, -0.0, 0.0, 0.0, 0.0, 0.0, 0.0, 0.0, -0.0, 0.0, -0.0, 0.0, -0.0, 0.0, 0.0, -0.0, -0.0, -0.0, 0.0, -0.0, 0.01, -0.02, -0.02, 0.01, 0.01, -0.0, -0.0, -0.02, 0.01, -0.01, 0.01, -0.02, 0.0, 0.01, -0.05, 0.07, -0.04, -0.0], "structure": {"cell_A": [[0.0, 7.228, 0.0], [-6.26, -3.614, 0.0], [0.0, 0.0, 36.0]], "symbols": "Cr Cr Cr Cr Cr Cr Cr Cr Cr Cr Cr Cr Cr Cr Cr Cr Cr Cr Cr Cr Cr Cr Cr Cr Cr Cr Cr Cr Cr Cr Cr Cr Cr Cr Cr Cr Cr Cr Cr Cr Cr Cr O O O Bi Ir Ir Ir O O O O O O O Bi Bi Bi Ir O O O O O O O Bi Ir Ir Ir O O O O O O O Bi Bi Bi Ir O O O O", "substrate_atoms": 42, "positions_from_the_learned_potential_A": [[-2.09, 1.2, 6.51], [-4.17, 0.0, 7.36], [-4.17, 2.41, 8.22], [-2.09, 1.2, 9.07], [-4.17, 0.0, 9.92], [-4.17, 2.41, 10.77], [-2.09, 1.2, 11.62], [-4.17, -0.0, 12.48], [-4.17, 2.41, 13.33], [-2.09, 1.2, 14.18], [-4.17, -0.0, 15.03], [-4.17, 2.41, 15.88], [-2.09, 1.2, 16.73], [-4.17, -0.0, 17.59], [-4.17, 4.82, 6.51], [-0.0, 0.0, 7.36], [-0.0, 2.41, 8.22], [-4.17, -2.41, 9.07], [-0.0, 0.0, 9.92], [-6.26, -1.2, 10.77], [-4.17, -2.41, 11.62], [-0.0, 0.0, 12.48], [-6.26, -1.2, 13.33], [-4.17, 4.82, 14.18], [-0.0, 0.0, 15.03], [-0.0, 2.41, 15.88], [-4.17, 4.82, 16.73], [0.0, 0.0, 17.59], [-6.26, 1.2, 6.51], [-2.09, 3.61, 7.36], [-2.09, 6.02, 8.22], [-0.0, 4.82, 9.07], [-2.09, 3.61, 9.92], [-2.09, 6.02, 10.77], [-0.0, 4.82, 11.62], [-2.09, 3.61, 12.48], [-2.09, 6.02, 13.33], [0.0, 4.82, 14.18], [-2.09, 3.61, 15.03], [-2.09, 6.02, 15.88], [0.0, 4.82, 16.73], [-2.09, 3.61, 17.59], [-3.22, 3.63, 29.49], [-3.21, -0.68, 29.49], [-0.69, 5.09, 29.49], [-4.49, 1.47, 29.27], [-1.37, 3.34, 28.94], [-4.39, -2.14, 28.94], [-1.37, -0.38, 28.94], [-5.66, -0.59, 28.55], [-5.66, 3.54, 28.53], [-2.07, 1.48, 28.52], [-1.49, 3.58, 27.02], [-1.49, -0.62, 27.01], [-4.12, -2.13, 27.01], [-4.47, 1.47, 27.17], [-5.48, 3.25, 26.05], [-2.42, 1.48, 26.06], [-5.48, -0.29, 26.04], [-2.37, 5.09, 26.05], [-0.29, 1.47, 25.39], [-3.23, -0.64, 25.02], [-3.24, 3.59, 25.02], [-0.64, 5.09, 25.02], [-5.32, -0.04, 23.57], [-5.35, 2.97, 23.55], [-2.73, 1.48, 23.56], [-0.22, 1.45, 23.01], [-3.4, -0.32, 23.06], [-0.27, 5.06, 23.04], [-3.46, 3.28, 23.06], [-1.49, -0.68, 22.48], [-1.55, 3.6, 22.55], [-4.12, -2.12, 22.64], [-3.39, 0.2, 21.14], [-3.68, 2.97, 21.1], [-6.22, 1.29, 21.02], [-0.74, 1.55, 20.75], [-1.72, 3.41, 20.35], [-4.53, -1.88, 19.67], [-1.5, -0.48, 20.18], [-4.62, 1.07, 19.83], [-3.96, 3.24, 17.69], [-5.93, 1.94, 18.46], [-0.1, 3.14, 17.66], [-2.91, 1.02, 18.52]], "relaxed_positions_A": [[-2.09, 1.2, 6.51], [-4.17, 0.0, 7.36], [-4.17, 2.41, 8.22], [-2.09, 1.2, 9.07], [-4.17, 0.0, 9.92], [-4.17, 2.41, 10.77], [-2.09, 1.2, 11.62], [-4.17, 0.01, 12.47], [-4.16, 2.42, 13.33], [-2.07, 1.21, 14.21], [-4.18, 0.03, 15.01], [-4.15, 2.39, 15.88], [-2.05, 0.99, 16.9], [-4.35, -0.09, 17.63], [-4.17, 4.82, 6.51], [0.0, 0.0, 7.36], [0.0, 2.41, 8.22], [-4.17, -2.41, 9.07], [0.0, 0.0, 9.92], [-6.26, -1.2, 10.77], [-4.17, -2.41, 11.62], [0.01, 0.01, 12.47], [-6.25, -1.21, 13.32], [-4.16, 4.83, 14.16], [0.03, 0.02, 15.04], [0.04, 2.35, 15.92], [-4.04, 4.95, 16.62], [0.31, -0.01, 17.62], [-6.26, 1.2, 6.51], [-2.09, 3.61, 7.36], [-2.09, 6.02, 8.22], [0.0, 4.82, 9.07], [-2.09, 3.61, 9.92], [-2.09, 6.02, 10.77], [0.0, 4.82, 11.62], [-2.08, 3.61, 12.46], [-2.08, 6.04, 13.32], [0.02, 4.83, 14.17], [-2.04, 3.62, 14.97], [-2.05, 6.04, 15.85], [-0.05, 4.93, 16.74], [-2.06, 3.44, 17.49], [-3.27, 3.62, 29.5], [-3.27, -0.69, 29.5], [-0.75, 5.08, 29.5], [-4.55, 1.45, 29.28], [-1.43, 3.32, 28.95], [-4.45, -2.15, 28.95], [-1.42, -0.4, 28.95], [-5.71, -0.6, 28.56], [-5.71, 3.53, 28.54], [-2.12, 1.46, 28.53], [-1.55, 3.56, 27.03], [-1.55, -0.63, 27.02], [-4.18, -2.15, 27.02], [-4.52, 1.46, 27.18], [-5.54, 3.23, 26.06], [-2.47, 1.46, 26.07], [-5.54, -0.31, 26.05], [-2.43, 5.08, 26.06], [-0.35, 1.46, 25.4], [-3.29, -0.65, 25.03], [-3.29, 3.58, 25.03], [-0.7, 5.07, 25.03], [-5.37, -0.04, 23.58], [-5.39, 2.94, 23.57], [-2.78, 1.47, 23.57], [-0.3, 1.41, 23.02], [-3.46, -0.34, 23.07], [-0.33, 5.06, 23.05], [-3.5, 3.26, 23.06], [-1.54, -0.67, 22.52], [-1.59, 3.59, 22.56], [-4.16, -2.14, 22.6], [-3.48, 0.08, 21.15], [-3.68, 2.91, 21.08], [-6.31, 1.36, 21.06], [-0.72, 1.53, 20.79], [-1.72, 3.39, 20.33], [-4.58, -1.88, 19.79], [-1.52, -0.46, 20.07], [-4.7, 1.03, 19.9], [-3.96, 3.36, 17.64], [-5.92, 1.93, 18.51], [-0.1, 3.26, 17.6], [-3.05, 0.84, 18.64]], "largest_force_eV_per_A": 0.078}, "notes_on_the_results": {"warnings": ["The joined cell has rearranged, moving an atom of O in Bi₂Ir₂O₇ by 2.8 Å, and another search could end elsewhere.", "The crystals have begun to react or mix, and the values include that. These atoms have lost at least half of their shortest bonds to their own crystal, and are bonded to the other: 1 Bi of Bi₂Ir₂O₇ (from O to Cr), 1 O of Bi₂Ir₂O₇ (from Bi to Cr) and 1 O of Bi₂Ir₂O₇ (from Ir to Cr)."]}, "run_times": ["structure search with the learned potential PET-MAD and D3 (86 atoms): 387 s on 16 vCPUs (AMD EPYC).", "r²SCAN+rVV10 relaxation of a slab in our DFT code, 6 runs (42 to 86 atoms): 62 to 3,829 s each on 16 vCPUs (AMD EPYC, Intel Xeon).", "r²SCAN+rVV10 single point of a slab in our DFT code, 2 runs (86 atoms): 552 to 800 s each on 60 vCPUs (Intel Xeon).", "r²SCAN+rVV10 single point of a slab in our DFT code, 3 runs (42 to 44 atoms): 45 to 603 s each on 16 vCPUs (AMD EPYC, Intel Xeon)."]}